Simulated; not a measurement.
{"formula": "ZnO", "space_group": "P6_3mc", "property": "point defect", "of": {"defect": "Li on Zn's site"}, "method": {"name": "r²SCAN supercell at one k-point, searched from several starting structures in PBEsol, corrected for its size, and set against HSE06's band edges, with the energies of the states that are stable or nearly so from a larger supercell of 140 atoms", "program": "VASP 6.6.1, with our DFT code for the band edges and the permittivity, and pydefect 0.10.1 for the correction", "known_error": "Twenty-four acceptors' levels were 0.26 eV from measured ones on average, and mostly too deep, and localised holes were up to 0.8 eV too deep; formation energies were 0.5 eV off for Schottky and Frenkel pairs, nearly all in halides, and a like calculation of neutral oxygen vacancies was 0.8 eV off; those tests had no larger supercell, with which 21 acceptors' error fell from 0.22 to 0.16 eV."}, "notes": ["Charges from +1 to −1 were calculated, in a supercell of 72 atoms whose images lie 9.7 Å apart. There, at one mean-value k-point, away from Γ, VASP relaxed nine defect structures with PBEsol, and then, with r²SCAN, the best at each charge that the defect held. A relaxation stops, often at its first step in the second functional, once it is predicted to gain under 4 meV more in the first or 8 meV in the second, and that gain is counted. One that runs out of steps may have up to 50 meV left. The size correction (after Kumagai and Oba) uses a static permittivity of 8.8 to 9.7 by axis.", "The remaining notes are on the crystal's structure and ground state.", "The gap of an oxide of Zn, Cd, In or tetravalent Sn in r²SCAN is often half the real one."], "caution": "Some of these results are doubtful; see the notes after them.", "values": {"host_band_gap_eV": 2.53, "stable_charges": [0, -1], "further_charges_may_be_stable": true, "transition_levels": [{"charges": "0/-1", "above_valence_band_eV": 0.37, "below_conduction_band_eV": 2.15}], "formation_energy_with_fermi_level_at_valence_band_top_eV": {"+1": 2.29, "0": 1.65, "-1": 2.02}, "formation_energy_with_fermi_level_in_mid_gap_eV": 0.76, "growth_for_these_energies": {"favours_the_defect": "most", "chemical_potentials_from_elements_at_0_K_eV": {"Li": -2.47, "Zn": -2.17}, "in_equilibrium_with": ["O₂ gas at 1000 K and 1 bar", "solid Li₁₀Zn₄O₉ from the Materials Project"]}, "unpaired_electrons": {"0": 1, "-1": 0}}, "measured": ["Measured on ZnO (P63mc): defect level above the valence band 0.15 eV (for Li, acceptor, shallow state, EPR).", "Measured on ZnO (P63mc): defect level above the valence band 800 meV (for Li, deep acceptor, Zn site).", "Measured on ZnO (P63mc): defect level above the valence band 0.86 eV (for Li, acceptor, Li on Zn site, from modelling resistivity above 400 K, temperature-dependent resistivity).", "Measured on ZnO (P63mc): defect level above the valence band 300 meV, or 0.3 eV (for Li, acceptor, Zn site).", "Measured on ZnO (P63mc): defect level above the valence band 700 meV (for Li, deep acceptor, from zero-phonon energy via Huang-Rhys analysis, photoluminescence)."], "structure": {"cell": {"a": 3.235, "c": 5.212}, "sites": [["Zn", "2b", "1/3", "2/3", 0], ["O", "2b", "1/3", "2/3", 0.3795]], "relaxed_in": "r²SCAN", "starting_structure": "a measured one from the Crystallography Open Database"}, "ground_state": {"method": "r²SCAN", "program": "our DFT code", "energy_above_hull_meV_per_atom": 0, "magnetic_order": "none"}, "notes_on_the_results": {"notes": ["Aligned by the mean electrostatic potential, HSE06's valence-band top lies 0.92 eV below r²SCAN's, and its conduction-band bottom 0.38 eV above r²SCAN's, whose gap is 1.23 eV with the supercell's settings. Unless it is said below, a deep level stays put while those edges move, so its depth changes by that edge's shift.", "With r²SCAN, VASP also relaxed the states that are stable or nearly so in a larger supercell, of 140 atoms whose images lie 12.4 Å apart, and corrected them likewise. That changed their energies by +0.11 eV at 0 with the hole trapped and −0.01 eV at −1. The results include those changes, while the structures, the relaxation that follows a capture and any other state's energy are the first cell's. Counting from the valence-band top, the first cell alone gave (0/−1) at 0.49 eV. A still larger cell might move (0/−1) by up to as much again, either way.", "At the level (0/−1) the hole is localised on a single O (one with 1 Li and 3 Zn neighbours), though it is at the point of spreading. Its energy is taken from the orbital that it empties, in the distorted cell with that orbital filled, since r²SCAN would spread it out, and moves with the valence-band top from r²SCAN to HSE06. It isn't known whether the defect can turn positive, since no starting structure put a second hole into the first one's distortion.", "At a charge of −1, it has 4 O at 1.97 Å, where Zn had 4 O at 1.97 Å. At a charge of 0 the defect has the localised hole. 38% of its orbital is on one O, with 8% on another O and 6% on one Zn nearby. The first O's 3 bonds to Zn, of 1.93 Å, lengthen by 0.02 Å, and its bond to Li, of 1.96 Å, lengthens by 0.40 Å. The O moves 0.23 Å relative to those neighbours.", "At a charge of +1 it or the atoms near it can rearrange, but the best such structure that was found misses being stable by 0.64 eV where it comes nearest: it has 4 O at 1.87 to 1.93 Å, where Zn had 4 O at 1.97 Å, and lies 0.4 Å off the site, and 2 O atoms have moved 0.9 Å off their sites.", "The following capture's numbers are only for information, and aren't settled, since the carrier is loosely trapped, and in GaN such a one's emission came out 0.8 eV too low. At a charge of 0 the defect can capture an electron from the conduction-band bottom, which frees 2.15 eV. The atoms then move, by 1.8 amu^½ Å in mass-weighted distance, and give 0.73 eV to phonons, so the emission peaks at 1.43 eV. Of that relaxation, 0.26 eV is the correction for the cell's size, mostly for the ions' polarisation beyond it. The motion and its forces are only those within the cell. By the forces that set off that motion, the phonons' mean energy is 52 meV, and so the Huang–Rhys factor is 14. That makes the band 0.46 eV wide at half its height in the cold, and 0.52 eV at 300 K. The two states' parabolas cross 0.70 eV up, which is the classical barrier to capture without light. Any error in HSE06's gap passes into these energies.", "O₂ is taken as no richer than at 1000 K and 1 bar, and all else is at 0 K. With the Fermi level less than 0.50 eV below the conduction-band bottom its energy is below zero, so it would form until it had pushed the Fermi level back.", "In GaN, two holes that spread as far over their neighbours as this one still came out about 0.2 eV too deep in the larger supercell. Only the nearest neighbours are listed, so longer bonds may be left out. HSE06 often makes so wide a gap too narrow, by a few tenths of an eV or, in the widest, by over 2 eV, so levels may lie further from one edge or both than is given, and one just inside the true gap may be missed. The edges' error also passes into the formation energies of charged states, and of those with a shallow or localised carrier."]}, "run_times": {"this_property": ["Our DFT code, r²SCAN single point (4 atoms, 245 k-points): 4 s on 4 vCPUs (Intel Xeon Platinum 8488C).", "Our DFT code, HSE06 single point with band energies (4 atoms, 405 k-points, bands at 1 k-point): 16 s on 16 vCPUs (AMD EPYC).", "Our DFT code, r²SCAN single point with band energies (4 atoms, 486 k-points, bands at 4 k-points): 6 s on 4 vCPUs (Intel Xeon Platinum 8488C).", "Our DFT code, r²SCAN DFPT Γ-point phonons, permittivity and Born charges with their ground state (4 atoms, 600 k-points, 600-point k-mesh for the density and further k-points of its own for the field's response): 44 s on 4 vCPUs (Intel Xeon).", "pydefect, finite-size charge corrections, 13 runs: 2 to 5 s each on 4 vCPUs (Intel Xeon), summing to 32 s.", "Its runs, timed or not, include those on the perfect crystal, and any on an element, but not those behind its hull of competing phases."]}}